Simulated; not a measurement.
{"material": "HfRh₃ on Ga₂AsP(001)", "family": "metallic compounds on III–V and II–VI semiconductors", "design": {"semiconductor": "Ga2AsP", "face": "(001)", "contact": "HfRh3"}, "name": "HfRh₃ on Ga₂AsP(001)", "semiconductor": "Ga2AsP", "semiconductor_face": "(001)", "contact": "HfRh3", "contact_structure": "relaxed from COD 1537856", "contact_space_group": "Pm-3m", "spin": "none, so any magnetic order is left out", "terminating_element": null, "segregated_element": null, "method": "Periodic cells of alternating semiconductor and contact, each with two interfaces and its own orientation of the contact, which takes the strain. The learned potential PET-MAD chose each cell's endings and arrangement. Our DFT code then relaxed all but the semiconductor's middle in r²SCAN (PAW, 480 eV). A barrier joins r²SCAN's Fermi level to the bulk's HSE06 band edges through the electrostatic potential in that middle, with spin–orbit coupling in the valence edge. It and the interface energy are means of the cell's two interfaces. The interface energy is against the bulk semiconductor and the strained contact, whose strain energy is the learned potential's, at the chemical potentials given, which are in the middle of any range that is left free, and against the pure element for any added atoms. That with no reservoir has each cell at the potentials that favour it least, of those that the two crystals allow with the difference between the two mixed elements held as given. A relaxation has settled once its forces are under 0.12 eV/Å and the next step promises under 0.03 eV, or once they are under 0.35 eV/Å and two steps have gained under 0.03 eV.", "check_against_measurements": {"summary": "This method failed its comparison with measurements on such contacts. Against 47 published barriers of cleanly laid contacts on III–V crystals, nearly all pure metals and two on an antimony-covered face, it was 0.30 eV off (root mean square), and 0.19 eV too low on average. The difference between two contacts on one crystal was 0.22 eV off, which is worse than the 0.17 eV of predicting none, though the difference between two semiconductors under one metal did beat that. These compounds, the ordered alloys and interface energies are unchecked. So these values are this method's, and aren't known to be a real contact's.", "properties": {}}, "notes": ["arsenic's chemical potential is against its layers as r²SCAN relaxed them, which lie much further apart than in grey arsenic", "every interface is clean and at 0 K; the search lets the outer 3 to 4 Å of each crystal mix, which for a reactive metal can take up most or all of the contact, as that may be only 11 Å thick", "the search is short and can miss the lowest arrangement, and the barriers have no image lowering or band bending", "the k-mesh is shifted to leave out the zone's centre, so states at a band's very edge aren't sampled; a negative barrier means that the Fermi level lies in the band, and its size is rough", "VASP supplied the band edges' small steps from the k-mesh to the true extrema, and the spin–orbit shift", "the two mixed elements' chemical potentials differ as the energies of formation of GaAs and GaP do, or as nearly as the contact allows", "Ga₂AsP is an ordered crystal, which stands for the alloy with equal parts"], "caution": "Some of these results are doubtful; see the notes after them.", "electron_barrier_eV": 1.04, "hole_barrier_eV": 0.76, "hse06_band_gap_eV": 1.81, "interface_energy_J_per_m2": 0.17, "interface_energy_with_no_reservoir_J_per_m2": 0.49, "values_are": "means over the cells", "cells_without_a_result": 0, "barrier_standard_error_eV": 0.24, "barrier_standard_error_is": "from these cells' scatter", "chemical_potentials_against_the_elements_eV": {"Ga": -0.44, "As": -0.44, "P": -0.59, "Hf": -1.56, "Rh": -0.52}, "cells": [{"contact_face": "(100)", "contact_strains_percent": [0.4, 0.4], "area_angstrom2": 61.8, "formula": "As20Ga36Hf16P20Rh48", "electron_barrier_eV": 0.8, "hole_barrier_eV": 1.01, "interface_energy_J_per_m2": 0.06, "k_mesh": [4, 4, 1], "largest_force_eV_per_angstrom": 0.045, "relaxation_settled": true, "thickest_mixed_layer_angstrom": 0.0, "contact_atoms": 64, "contact_atoms_over_3.6_angstrom_from_the_semiconductors": 44, "structure_from_the_learned_potential": {"lattice_angstrom": [[7.861, 0.0, 0.0], [0.0, 7.861, 0.0], [-0.003, 1.981, 41.905]], "species": ["Rh", "Rh", "Rh", "Rh", "Hf", "Hf", "Hf", "Hf", "Rh", "Rh", "Rh", "Rh", "Rh", "Rh", "Rh", "Rh", "P", "P", "P", "P", "Ga", "Ga", "Ga", "Ga", "As", "As", "As", "As", "Ga", "Ga", "Ga", "Ga", "P", "P", "P", "P", "Ga", "Ga", "Ga", "Ga", "As", "As", "As", "As", "Ga", "Ga", "Ga", "Ga", "P", "P", "P", "P", "Ga", "Ga", "Ga", "Ga", "As", "As", "As", "As", "Ga", "Ga", "Ga", "Ga", "P", "P", "P", "P", "Ga", "Ga", "Ga", "Ga", "As", "As", "As", "As", "Ga", "Ga", "Ga", "Ga", "P", "P", "P", "P", "Ga", "Ga", "Ga", "Ga", "As", "As", "As", "As", "Rh", "Rh", "Rh", "Rh", "Hf", "Hf", "Hf", "Hf", "Rh", "Rh", "Rh", "Rh", "Rh", "Rh", "Rh", "Rh", "Hf", "Hf", "Hf", "Hf", "Rh", "Rh", "Rh", "Rh", "Rh", "Rh", "Rh", "Rh", "Rh", "Rh", "Rh", "Rh", "Hf", "Hf", "Hf", "Hf", "Rh", "Rh", "Rh", "Rh", "Rh", "Rh", "Rh", "Rh", "Rh", "Rh", "Rh", "Rh"], "cartesian_positions_angstrom": [[5.898, 3.918, -15.838], [1.968, 7.848, -15.838], [1.968, 3.918, -15.838], [5.898, 7.848, -15.838], [3.931, 5.884, -15.807], [0.001, 1.954, -15.807], [0.001, 5.884, -15.807], [3.931, 1.953, -15.807], [1.968, 5.881, -13.811], [5.899, 5.881, -13.811], [1.968, 1.95, -13.811], [5.899, 1.95, -13.811], [3.933, 7.847, -13.772], [0.003, 3.916, -13.772], [0.003, 7.847, -13.772], [3.933, 3.916, -13.772], [5.897, 7.845, -12.631], [1.967, 7.845, -12.631], [5.897, 3.914, -12.631], [1.967, 3.914, -12.631], [0.001, 7.862, -11.168], [3.931, 3.931, -11.168], [0.001, 3.931, -11.168], [3.931, 7.862, -11.168], [-0.0, 1.965, -9.748], [-0.0, 5.895, -9.749], [3.93, 1.965, -9.748], [3.93, 5.896, -9.749], [5.895, 5.895, -8.303], [5.895, 1.964, -8.302], [1.965, 1.964, -8.303], [1.965, 5.895, -8.303], [5.895, -0.002, -6.963], [5.895, 3.929, -6.963], [1.965, 7.86, -6.963], [1.965, 3.929, -6.963], [0.0, 0.0, -5.61], [7.861, 3.931, -5.61], [3.93, 7.862, -5.61], [3.93, 3.931, -5.61], [0.0, 1.965, -4.171], [0.0, 5.896, -4.171], [3.93, 1.965, -4.171], [3.93, 5.896, -4.171], [5.896, 1.965, -2.731], [5.896, 5.896, -2.731], [1.965, 1.965, -2.731], [1.965, 5.896, -2.731], [5.896, 0.0, -1.39], [5.896, 3.931, -1.39], [1.965, 7.862, -1.39], [1.965, 3.931, -1.39], [0.0, 0.0, -0.048], [7.861, 3.931, -0.048], [3.93, 7.862, -0.048], [3.93, 3.931, -0.048], [0.0, 1.965, 1.39], [0.0, 5.896, 1.39], [3.93, 1.965, 1.39], [3.93, 5.896, 1.39], [5.896, 1.965, 2.83], [5.896, 5.896, 2.83], [1.965, 1.965, 2.83], [1.965, 5.896, 2.83], [5.896, 0.0, 4.172], [5.896, 3.931, 4.172], [1.965, 7.862, 4.172], [1.965, 3.931, 4.172], [0.0, 0.0, 5.513], [7.861, 3.931, 5.513], [3.93, 7.862, 5.513], [3.93, 3.931, 5.513], [-0.002, 1.964, 6.96], [-0.002, 5.895, 6.958], [3.93, 1.964, 6.961], [3.93, 5.895, 6.959], [1.964, 1.967, 8.386], [1.964, 5.896, 8.383], [5.895, 1.966, 8.387], [5.895, 5.897, 8.385], [5.894, 3.932, 9.743], [1.965, 3.932, 9.741], [5.894, -0.002, 9.742], [1.965, 7.86, 9.739], [3.93, 3.93, 11.067], [3.929, 7.861, 11.067], [0.0, 7.86, 11.066], [0.0, 3.93, 11.066], [-0.001, 5.894, 12.584], [3.93, 5.894, 12.584], [3.93, 1.963, 12.584], [-0.001, 1.963, 12.584], [5.894, 5.894, 14.288], [1.964, 1.963, 14.288], [5.894, 1.963, 14.288], [1.964, 5.894, 14.288], [3.928, 3.929, 14.528], [7.858, 7.86, 14.528], [-0.002, 3.929, 14.528], [3.928, 7.86, 14.528], [3.93, 5.894, 16.308], [3.93, 1.963, 16.308], [-0.0, 5.894, 16.308], [-0.0, 1.963, 16.308], [5.894, 3.928, 16.318], [1.964, 7.859, 16.318], [5.894, 7.859, 16.318], [1.964, 3.928, 16.318], [3.927, 3.932, 18.3], [3.927, 7.862, 18.3], [7.858, 3.932, 18.3], [7.858, 7.862, 18.3], [5.895, 5.896, 18.278], [5.895, 1.965, 18.278], [1.965, 5.896, 18.278], [1.965, 1.965, 18.278], [5.895, 3.93, 20.23], [5.895, 7.86, 20.23], [1.965, 3.93, 20.23], [1.965, 7.86, 20.23], [3.931, 5.896, 20.234], [3.931, 1.965, 20.234], [0.0, 5.896, 20.234], [0.0, 1.965, 20.234], [3.928, 3.933, 22.186], [3.928, 7.864, 22.186], [7.858, 3.933, 22.186], [7.858, 7.864, 22.186], [5.896, 5.897, 22.184], [5.896, 1.966, 22.184], [1.965, 5.897, 22.184], [1.965, 1.966, 22.184], [5.895, 3.931, 24.13], [5.895, 7.862, 24.13], [1.964, 3.931, 24.13], [1.964, 7.862, 24.13], [3.931, 5.897, 24.138], [3.931, 1.966, 24.138], [0.0, 5.897, 24.138], [0.0, 1.966, 24.138]]}, "structure_relaxed_in_r2scan": {"lattice_angstrom": [[7.861, 0.0, 0.0], [0.0, 7.861, 0.0], [-0.002, 1.976, 41.839]], "species": ["Rh", "Rh", "Rh", "Rh", "Hf", "Hf", "Hf", "Hf", "Rh", "Rh", "Rh", "Rh", "Rh", "Rh", "Rh", "Rh", "P", "P", "P", "P", "Ga", "Ga", "Ga", "Ga", "As", "As", "As", "As", "Ga", "Ga", "Ga", "Ga", "P", "P", "P", "P", "Ga", "Ga", "Ga", "Ga", "As", "As", "As", "As", "Ga", "Ga", "Ga", "Ga", "P", "P", "P", "P", "Ga", "Ga", "Ga", "Ga", "As", "As", "As", "As", "Ga", "Ga", "Ga", "Ga", "P", "P", "P", "P", "Ga", "Ga", "Ga", "Ga", "As", "As", "As", "As", "Ga", "Ga", "Ga", "Ga", "P", "P", "P", "P", "Ga", "Ga", "Ga", "Ga", "As", "As", "As", "As", "Rh", "Rh", "Rh", "Rh", "Hf", "Hf", "Hf", "Hf", "Rh", "Rh", "Rh", "Rh", "Rh", "Rh", "Rh", "Rh", "Hf", "Hf", "Hf", "Hf", "Rh", "Rh", "Rh", "Rh", "Rh", "Rh", "Rh", "Rh", "Rh", "Rh", "Rh", "Rh", "Hf", "Hf", "Hf", "Hf", "Rh", "Rh", "Rh", "Rh", "Rh", "Rh", "Rh", "Rh", "Rh", "Rh", "Rh", "Rh"], "cartesian_positions_angstrom": [[5.897, 3.919, -15.797], [1.967, 7.85, -15.797], [1.967, 3.919, -15.797], [5.897, 7.85, -15.797], [3.932, 5.885, -15.782], [0.001, 1.954, -15.782], [0.001, 5.885, -15.782], [3.932, 1.954, -15.782], [1.966, 5.885, -13.812], [5.897, 5.885, -13.812], [1.966, 1.954, -13.812], [5.897, 1.954, -13.812], [3.931, 7.851, -13.769], [0.001, 3.92, -13.769], [0.001, 7.851, -13.769], [3.931, 3.92, -13.769], [5.896, 7.85, -12.648], [1.966, 7.85, -12.648], [5.896, 3.919, -12.648], [1.966, 3.919, -12.648], [0.001, 7.859, -11.18], [3.931, 3.928, -11.18], [0.001, 3.928, -11.18], [3.931, 7.859, -11.18], [0.0, 1.963, -9.754], [0.0, 5.894, -9.754], [3.93, 1.963, -9.754], [3.93, 5.894, -9.754], [5.896, 5.894, -8.305], [5.896, 1.963, -8.304], [1.965, 1.963, -8.304], [1.965, 5.894, -8.305], [5.896, -0.002, -6.958], [5.896, 3.929, -6.958], [1.965, 7.86, -6.958], [1.965, 3.929, -6.958], [0.0, 0.0, -5.61], [7.861, 3.931, -5.61], [3.93, 7.862, -5.61], [3.93, 3.931, -5.61], [0.0, 1.965, -4.171], [0.0, 5.896, -4.171], [3.93, 1.965, -4.171], [3.93, 5.896, -4.171], [5.896, 1.965, -2.731], [5.896, 5.896, -2.731], [1.965, 1.965, -2.731], [1.965, 5.896, -2.731], [5.896, 0.0, -1.39], [5.896, 3.931, -1.39], [1.965, 7.862, -1.39], [1.965, 3.931, -1.39], [0.0, 0.0, -0.048], [7.861, 3.931, -0.048], [3.93, 7.862, -0.048], [3.93, 3.931, -0.048], [0.0, 1.965, 1.39], [0.0, 5.896, 1.39], [3.93, 1.965, 1.39], [3.93, 5.896, 1.39], [5.896, 1.965, 2.83], [5.896, 5.896, 2.83], [1.965, 1.965, 2.83], [1.965, 5.896, 2.83], [5.896, 0.0, 4.172], [5.896, 3.931, 4.172], [1.965, 7.862, 4.172], [1.965, 3.931, 4.172], [0.0, 0.0, 5.513], [7.861, 3.931, 5.513], [3.93, 7.862, 5.513], [3.93, 3.931, 5.513], [-0.001, 1.965, 6.957], [-0.001, 5.896, 6.957], [3.93, 1.965, 6.956], [3.93, 5.896, 6.956], [1.965, 1.965, 8.402], [1.965, 5.895, 8.402], [5.895, 1.965, 8.404], [5.895, 5.896, 8.404], [5.895, 3.93, 9.75], [1.965, 3.93, 9.749], [5.895, -0.001, 9.75], [1.965, 7.861, 9.749], [3.93, 3.929, 11.09], [3.93, 7.86, 11.09], [-0.0, 7.86, 11.09], [-0.0, 3.929, 11.09], [-0.0, 5.894, 12.589], [3.93, 5.894, 12.589], [3.93, 1.964, 12.589], [-0.0, 1.964, 12.589], [5.895, 5.894, 14.276], [1.965, 1.964, 14.276], [5.895, 1.964, 14.276], [1.965, 5.894, 14.276], [3.93, 3.929, 14.549], [7.86, 7.86, 14.549], [-0.001, 3.929, 14.549], [3.93, 7.86, 14.549], [3.93, 5.894, 16.303], [3.93, 1.964, 16.303], [-0.0, 5.894, 16.303], [-0.0, 1.964, 16.303], [5.895, 3.929, 16.32], [1.965, 7.86, 16.32], [5.895, 7.86, 16.32], [1.965, 3.929, 16.32], [3.93, 3.929, 18.304], [3.93, 7.86, 18.304], [7.86, 3.929, 18.304], [7.86, 7.86, 18.304], [5.895, 5.895, 18.277], [5.895, 1.964, 18.277], [1.965, 5.895, 18.277], [1.965, 1.964, 18.277], [5.895, 3.93, 20.228], [5.895, 7.86, 20.228], [1.965, 3.93, 20.228], [1.965, 7.86, 20.228], [3.93, 5.895, 20.224], [3.93, 1.964, 20.224], [-0.0, 5.895, 20.224], [-0.0, 1.964, 20.224], [3.93, 3.93, 22.171], [3.93, 7.86, 22.171], [7.86, 3.93, 22.171], [7.86, 7.86, 22.171], [5.895, 5.895, 22.172], [5.895, 1.964, 22.172], [1.965, 5.895, 22.172], [1.965, 1.964, 22.172], [5.895, 3.93, 24.116], [5.895, 7.86, 24.116], [1.965, 3.93, 24.116], [1.965, 7.86, 24.116], [3.93, 5.895, 24.115], [3.93, 1.964, 24.115], [-0.0, 5.895, 24.115], [-0.0, 1.964, 24.115]]}}, {"contact_face": "(100)", "contact_strains_percent": [0.4, 0.4], "area_angstrom2": 77.2, "formula": "As25Ga46Hf15P25Rh49", "electron_barrier_eV": 1.29, "hole_barrier_eV": 0.52, "interface_energy_J_per_m2": 0.28, "rough_electron_barriers_at_the_semiconductors_upper_and_lower_faces_from_the_field_in_its_middle_eV": [1.21, 1.37], "k_mesh": [4, 4, 1], "largest_force_eV_per_angstrom": 0.119, "relaxation_settled": true, "thickest_mixed_layer_angstrom": 1.4, "contact_atoms": 64, "contact_atoms_over_3.6_angstrom_from_the_semiconductors": 30, "structure_from_the_learned_potential": {"lattice_angstrom": [[-7.861, 3.931, 0.0], [-3.93, -7.861, 0.0], [0.75, -5.197, 38.832]], "species": ["Hf", "Hf", "Hf", "Rh", "Rh", "Hf", "Rh", "Rh", "Hf", "Rh", "P", "Rh", "P", "Rh", "Rh", "P", "P", "Rh", "Rh", "Rh", "Rh", "P", "Rh", "Ga", "Ga", "Ga", "Ga", "Ga", "As", "As", "As", "As", "As", "Ga", "Ga", "Ga", "Ga", "Ga", "P", "P", "P", "P", "P", "Ga", "Ga", "Ga", "Ga", "Ga", "As", "As", "As", "As", "As", "Ga", "Ga", "Ga", "Ga", "Ga", "P", "P", "P", "P", "P", "Ga", "Ga", "Ga", "Ga", "Ga", "As", "As", "As", "As", "As", "Ga", "Ga", "Ga", "Ga", "Ga", "P", "P", "P", "P", "P", "Ga", "Ga", "Ga", "Ga", "Ga", "As", "As", "As", "As", "As", "Ga", "Ga", "Ga", "Ga", "Ga", "P", "P", "P", "P", "P", "Ga", "Ga", "Ga", "Ga", "Ga", "As", "Rh", "Rh", "As", "As", "As", "Rh", "Rh", "Rh", "Rh", "Ga", "As", "Rh", "Rh", "Rh", "Hf", "Rh", "Hf", "Hf", "Rh", "Hf", "Hf", "Rh", "Rh", "Rh", "Rh", "Rh", "Rh", "Rh", "Rh", "Rh", "Rh", "Hf", "Hf", "Hf", "Hf", "Hf", "Rh", "Rh", "Rh", "Rh", "Rh", "Rh", "Rh", "Rh", "Rh", "Rh", "Rh", "Rh", "Rh", "Rh", "Rh"], "cartesian_positions_angstrom": [[-3.636, -0.836, -15.657], [-9.044, -0.193, -15.649], [-6.679, -3.268, -15.579], [-0.881, -1.314, -15.561], [-9.484, -2.899, -15.551], [-6.005, 2.224, -15.562], [-6.33, -0.532, -15.558], [-7.117, -6.023, -15.497], [-4.348, -6.412, -15.432], [-3.848, -3.49, -15.349], [-2.188, -2.262, -13.878], [-7.916, -1.639, -13.515], [-5.642, -1.476, -13.525], [-7.726, 1.032, -13.487], [-8.347, -4.39, -13.45], [-6.331, -5.669, -13.422], [-10.074, -2.636, -13.397], [-4.816, 0.59, -13.381], [-2.157, -0.082, -13.288], [-2.395, -4.226, -12.895], [-5.454, -3.658, -12.901], [-6.101, 2.289, -12.605], [-4.184, -6.145, -12.414], [-0.311, -0.595, -11.64], [-8.376, -0.109, -11.265], [-3.617, 0.017, -11.254], [-7.331, -3.914, -11.196], [-3.901, -3.927, -10.956], [-3.945, -6.068, -9.776], [-7.842, -1.991, -9.783], [-7.776, -5.893, -9.772], [-7.968, 1.837, -9.743], [-3.911, -1.878, -9.698], [-5.885, 1.973, -8.399], [-9.828, -2.022, -8.355], [-5.873, -5.899, -8.287], [-5.912, -1.906, -8.298], [-1.98, -1.965, -8.224], [-9.829, -3.959, -6.974], [-1.971, -3.977, -6.959], [-5.888, -3.906, -6.963], [-5.897, 0.044, -6.964], [-1.963, 0.009, -6.918], [-7.861, -3.931, -5.61], [-7.861, 0.0, -5.61], [-3.93, -3.931, -5.61], [-3.93, 0.0, -5.61], [0.0, 0.0, -5.61], [-7.861, -1.965, -4.171], [-7.861, 1.965, -4.171], [-3.93, -1.965, -4.171], [-3.93, 1.965, -4.171], [-3.93, -5.896, -4.171], [-9.826, -1.965, -2.731], [-1.965, -1.965, -2.731], [-5.896, -1.965, -2.731], [-5.896, 1.965, -2.731], [-5.896, -5.896, -2.731], [-9.826, -3.931, -1.39], [-1.965, -3.931, -1.39], [-5.896, -3.931, -1.39], [-5.896, 0.0, -1.39], [-1.965, 0.0, -1.39], [-7.861, -3.931, -0.048], [-7.861, 0.0, -0.048], [-3.93, -3.931, -0.048], [-3.93, 0.0, -0.048], [0.0, 0.0, -0.048], [-7.861, -1.965, 1.39], [-7.861, 1.965, 1.39], [-3.93, -1.965, 1.39], [-3.93, 1.965, 1.39], [-3.93, -5.896, 1.39], [-9.826, -1.965, 2.83], [-1.965, -1.965, 2.83], [-5.896, -1.965, 2.83], [-5.896, 1.965, 2.83], [-5.896, -5.896, 2.83], [-9.826, -3.931, 4.172], [-1.965, -3.931, 4.172], [-5.896, -3.931, 4.172], [-5.896, 0.0, 4.172], [-1.965, 0.0, 4.172], [-7.861, -3.931, 5.513], [-7.861, 0.0, 5.513], [-3.93, -3.931, 5.513], [-3.93, 0.0, 5.513], [0.0, 0.0, 5.513], [-7.911, -1.953, 6.965], [-7.836, 1.961, 6.952], [-3.952, -1.964, 6.925], [-3.916, 1.961, 6.964], [-3.909, -5.905, 6.962], [-5.927, -1.888, 8.346], [-1.979, -2.018, 8.33], [-5.862, -5.902, 8.392], [-5.868, 1.949, 8.418], [-9.853, -1.957, 8.472], [-5.889, -3.856, 9.648], [-1.915, -0.078, 9.674], [-5.887, 0.006, 9.787], [-2.053, -3.9, 9.792], [-9.789, -3.957, 9.833], [-7.859, 3.337, 11.056], [-7.749, -3.99, 11.1], [-3.826, -0.208, 11.1], [-7.941, 0.219, 11.119], [-4.053, -3.423, 11.159], [-5.512, -5.779, 12.08], [-7.8, 1.772, 12.968], [-4.44, -1.609, 13.003], [-6.852, -1.942, 13.135], [-2.271, -2.619, 13.341], [-5.552, 0.747, 13.414], [-6.975, -4.306, 13.42], [-3.163, 0.828, 13.449], [-4.031, -4.473, 13.479], [-8.991, -0.881, 13.47], [-4.402, -7.521, 13.56], [-9.379, -3.518, 13.623], [-7.09, 3.083, 15.433], [-5.571, -5.771, 15.437], [-7.918, -2.546, 15.472], [-5.213, -3.012, 15.512], [-4.845, -0.236, 15.527], [-7.568, 0.25, 15.53], [-8.285, -5.369, 15.585], [-2.451, -3.326, 15.6], [-10.693, -2.054, 15.614], [-2.128, -0.621, 15.611], [-5.98, 1.382, 17.443], [-9.086, -0.974, 17.46], [-4.404, -7.28, 17.445], [-3.639, -1.79, 17.471], [-6.76, -4.142, 17.428], [-6.375, -1.375, 17.442], [-9.504, -3.724, 17.454], [-8.694, 1.78, 17.436], [-4.042, -4.525, 17.477], [-3.224, 0.952, 17.464], [-7.535, 0.204, 19.42], [-10.688, -2.162, 19.403], [-2.035, -0.619, 19.412], [-5.208, -2.933, 19.413], [-8.348, -5.307, 19.401], [-4.8, -0.198, 19.428], [-7.938, -2.545, 19.407], [-7.152, 2.937, 19.42], [-2.417, -3.346, 19.419], [-5.591, -5.721, 19.399], [-6.001, 1.374, 21.414], [-9.104, -0.96, 21.392], [-4.399, -7.293, 21.356], [-3.602, -1.794, 21.377], [-6.774, -4.126, 21.332], [-6.38, -1.361, 21.406], [-9.514, -3.73, 21.334], [-8.686, 1.75, 21.443], [-4.045, -4.508, 21.338], [-3.205, 0.948, 21.339]]}, "structure_relaxed_in_r2scan": {"lattice_angstrom": [[-7.861, 3.931, 0.0], [-3.93, -7.861, 0.0], [0.772, -5.19, 38.796]], "species": ["Hf", "Hf", "Hf", "Rh", "Rh", "Hf", "Rh", "Rh", "Hf", "Rh", "P", "Rh", "P", "Rh", "Rh", "P", "P", "Rh", "Rh", "Rh", "Rh", "P", "Rh", "Ga", "Ga", "Ga", "Ga", "Ga", "As", "As", "As", "As", "As", "Ga", "Ga", "Ga", "Ga", "Ga", "P", "P", "P", "P", "P", "Ga", "Ga", "Ga", "Ga", "Ga", "As", "As", "As", "As", "As", "Ga", "Ga", "Ga", "Ga", "Ga", "P", "P", "P", "P", "P", "Ga", "Ga", "Ga", "Ga", "Ga", "As", "As", "As", "As", "As", "Ga", "Ga", "Ga", "Ga", "Ga", "P", "P", "P", "P", "P", "Ga", "Ga", "Ga", "Ga", "Ga", "As", "As", "As", "As", "As", "Ga", "Ga", "Ga", "Ga", "Ga", "P", "P", "P", "P", "P", "Ga", "Ga", "Ga", "Ga", "Ga", "As", "Rh", "Rh", "As", "As", "As", "Rh", "Rh", "Rh", "Rh", "Ga", "As", "Rh", "Rh", "Rh", "Hf", "Rh", "Hf", "Hf", "Rh", "Hf", "Hf", "Rh", "Rh", "Rh", "Rh", "Rh", "Rh", "Rh", "Rh", "Rh", "Rh", "Hf", "Hf", "Hf", "Hf", "Hf", "Rh", "Rh", "Rh", "Rh", "Rh", "Rh", "Rh", "Rh", "Rh", "Rh", "Rh", "Rh", "Rh", "Rh", "Rh"], "cartesian_positions_angstrom": [[-3.648, -0.888, -15.63], [-9.078, -0.19, -15.621], [-6.678, -3.278, -15.553], [-0.888, -1.302, -15.512], [-9.475, -2.906, -15.53], [-6.008, 2.215, -15.547], [-6.372, -0.535, -15.498], [-7.134, -6.05, -15.451], [-4.354, -6.422, -15.422], [-3.866, -3.54, -15.31], [-2.149, -2.215, -13.79], [-7.961, -1.63, -13.49], [-5.67, -1.497, -13.487], [-7.724, 1.033, -13.476], [-8.342, -4.425, -13.448], [-6.271, -5.602, -13.422], [-10.063, -2.665, -13.394], [-4.87, 0.593, -13.427], [-2.228, 0.004, -13.322], [-2.423, -4.209, -12.902], [-5.358, -3.644, -12.874], [-6.123, 2.284, -12.634], [-4.161, -6.157, -12.416], [-0.426, -0.588, -11.663], [-8.372, -0.143, -11.259], [-3.66, 0.016, -11.275], [-7.33, -3.911, -11.191], [-3.861, -3.942, -10.897], [-3.926, -6.094, -9.766], [-7.838, -1.999, -9.755], [-7.77, -5.892, -9.772], [-7.963, 1.839, -9.771], [-3.917, -1.862, -9.691], [-5.884, 1.979, -8.396], [-9.827, -2.011, -8.328], [-5.866, -5.894, -8.283], [-5.907, -1.913, -8.275], [-1.969, -1.958, -8.226], [-9.829, -3.957, -6.972], [-1.968, -3.964, -6.956], [-5.887, -3.91, -6.956], [-5.896, 0.048, -6.965], [-1.959, 0.014, -6.92], [-7.861, -3.931, -5.61], [-7.861, 0.0, -5.61], [-3.93, -3.931, -5.61], [-3.93, 0.0, -5.61], [0.0, 0.0, -5.61], [-7.861, -1.965, -4.171], [-7.861, 1.965, -4.171], [-3.93, -1.965, -4.171], [-3.93, 1.965, -4.171], [-3.93, -5.896, -4.171], [-9.826, -1.965, -2.731], [-1.965, -1.965, -2.731], [-5.896, -1.965, -2.731], [-5.896, 1.965, -2.731], [-5.896, -5.896, -2.731], [-9.826, -3.931, -1.39], [-1.965, -3.931, -1.39], [-5.896, -3.931, -1.39], [-5.896, 0.0, -1.39], [-1.965, 0.0, -1.39], [-7.861, -3.931, -0.048], [-7.861, 0.0, -0.048], [-3.93, -3.931, -0.048], [-3.93, 0.0, -0.048], [0.0, 0.0, -0.048], [-7.861, -1.965, 1.39], [-7.861, 1.965, 1.39], [-3.93, -1.965, 1.39], [-3.93, 1.965, 1.39], [-3.93, -5.896, 1.39], [-9.826, -1.965, 2.83], [-1.965, -1.965, 2.83], [-5.896, -1.965, 2.83], [-5.896, 1.965, 2.83], [-5.896, -5.896, 2.83], [-9.826, -3.931, 4.172], [-1.965, -3.931, 4.172], [-5.896, -3.931, 4.172], [-5.896, 0.0, 4.172], [-1.965, 0.0, 4.172], [-7.861, -3.931, 5.513], [-7.861, 0.0, 5.513], [-3.93, -3.931, 5.513], [-3.93, 0.0, 5.513], [0.0, 0.0, 5.513], [-7.921, -1.952, 6.965], [-7.839, 1.964, 6.956], [-3.957, -1.962, 6.922], [-3.924, 1.963, 6.964], [-3.921, -5.904, 6.964], [-5.934, -1.882, 8.34], [-1.986, -2.012, 8.329], [-5.88, -5.898, 8.397], [-5.874, 1.961, 8.424], [-9.867, -1.965, 8.475], [-5.897, -3.84, 9.648], [-1.942, -0.071, 9.682], [-5.918, 0.009, 9.787], [-2.069, -3.903, 9.782], [-9.805, -3.957, 9.843], [-7.884, 3.331, 11.054], [-7.764, -3.943, 11.12], [-3.87, -0.219, 11.083], [-7.963, 0.168, 11.13], [-4.06, -3.429, 11.144], [-5.47, -5.802, 12.096], [-7.829, 1.772, 12.962], [-4.392, -1.623, 13.008], [-6.824, -1.918, 13.164], [-2.258, -2.614, 13.342], [-5.559, 0.782, 13.416], [-6.93, -4.314, 13.437], [-3.17, 0.848, 13.464], [-4.021, -4.461, 13.493], [-8.969, -0.873, 13.468], [-4.369, -7.511, 13.55], [-9.352, -3.5, 13.623], [-7.085, 3.051, 15.416], [-5.581, -5.763, 15.402], [-7.915, -2.564, 15.474], [-5.204, -3.01, 15.525], [-4.821, -0.228, 15.497], [-7.535, 0.24, 15.538], [-8.285, -5.365, 15.582], [-2.435, -3.358, 15.574], [-10.694, -2.075, 15.618], [-2.096, -0.629, 15.595], [-5.976, 1.388, 17.452], [-9.071, -0.987, 17.445], [-4.401, -7.276, 17.433], [-3.621, -1.797, 17.447], [-6.751, -4.148, 17.431], [-6.353, -1.37, 17.431], [-9.494, -3.731, 17.452], [-8.684, 1.777, 17.423], [-4.031, -4.52, 17.467], [-3.226, 0.952, 17.452], [-7.53, 0.198, 19.414], [-10.676, -2.164, 19.394], [-2.029, -0.622, 19.404], [-5.189, -2.934, 19.41], [-8.338, -5.314, 19.402], [-4.784, -0.203, 19.411], [-7.932, -2.551, 19.391], [-7.147, 2.945, 19.407], [-2.415, -3.351, 19.411], [-5.579, -5.72, 19.388], [-5.994, 1.37, 21.407], [-9.098, -0.977, 21.385], [-4.394, -7.301, 21.34], [-3.588, -1.8, 21.37], [-6.768, -4.132, 21.33], [-6.368, -1.368, 21.392], [-9.509, -3.735, 21.326], [-8.682, 1.747, 21.438], [-4.028, -4.519, 21.338], [-3.194, 0.953, 21.337]]}}], "notes_on_the_results": {"notes": ["in cells 1 and 2 the two interfaces together are rich in the semiconductor's anions, as the search could choose among a face's endings and add atoms; a real contact with fewer to draw on could have another barrier", "the search could add or remove atoms at the chemical potentials given, as if from a reservoir, and the interface energy includes what that gained; had the two crystals been their only source, with pure elements left over or the alloy's proportions shifted, the same cells would give 0.49 J/m², or less if those elements reacted in turn", "along (001) this ordered alloy is a stack of pure planes, and the search tried only three of each face's four endings, so which parent compound's layer meets the contact, and a surplus of up to a plane, may come from that limit or from only a slight preference"]}, "run_times": ["structure search with the learned potential PET-MAD, 3 runs (126 to 160 atoms): 458 to 1,177 s each on 16 vCPUs (AMD EPYC, Intel Xeon).", "r²SCAN relaxation in our DFT code, 2 runs (140 to 160 atoms): 200 to 203 s each on 16 vCPUs (AMD EPYC, Intel Xeon).", "r²SCAN single point in our DFT code (140 atoms): 2,065 s on 16 vCPUs (AMD EPYC).", "r²SCAN single point in our DFT code (160 atoms): 195 s on 60 vCPUs (AMD EPYC)."]}